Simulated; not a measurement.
{"formula": "GeSi", "space_group": "F-43m", "property": "point defect", "of": {"defect": "Cr on Ge's site"}, "method": {"name": "r²SCAN supercell at one k-point, searched from several starting structures in PBEsol, corrected for its size, and set against HSE06's band edges, with the energies of the states that are stable or nearly so from a larger supercell of 128 atoms", "program": "VASP 6.6.1, with our DFT code for the band edges and the permittivity, and pydefect 0.10.1 for the correction", "known_error": "Twenty-nine levels of Ti to Cu, nearly all in tetrahedral semiconductors, were 0.2 eV from measured ones on average, but both in gaps of over 3.5 eV were 0.8 too high; formation energies were 0.5 eV off for Schottky and Frenkel pairs, nearly all in halides, and a like calculation of neutral oxygen vacancies was 0.8 eV off; those tests had no larger supercell. This method failed a later check on 3d metals on a host atom's site, though it would have passed without the cases in Ge. It missed 8 of 35 measured levels, and we allowed at most a fifth. With each missed one put at a band edge, it was off by 19% of the gap on average, and a guess of mid-gap by 23%. That leaves out 10 more, which it hadn't been run for. Of the 19 in hosts other than Ge it missed 1, and was off by 10%, against that guess's 24%."}, "notes": ["Where Cr has a partly filled d or f shell, its levels are less sure, since r²SCAN misplaces such a shell.", "Only the nearest neighbours are listed, so longer bonds may be left out."], "caution": "Some of these results are doubtful; see the notes after them.", "values": {"host_band_gap_eV": 1.1, "stable_charges": [0, -1], "transition_levels": [{"charges": "0/-1", "above_valence_band_eV": 0.68, "below_conduction_band_eV": 0.41}], "formation_energy_with_fermi_level_at_valence_band_top_eV": {"0": 3.07, "-1": 3.75, "-2": 5.06}, "formation_energy_with_fermi_level_in_mid_gap_eV": 3.07, "growth_for_these_energies": {"favours_the_defect": "most", "chemical_potentials_from_elements_at_0_K_eV": {"Cr": -0.8, "Ge": 0.0}, "in_equilibrium_with": ["the phases into which the crystal would decompose, in its place", "elemental Ge", "elemental Si", "solid CrSi₂ from the Materials Project"]}, "unpaired_electrons": {"0": 2, "-1": 3}, "capture_of_a_carrier": {"charge_before": -1, "captures": "hole", "zero_phonon_line_eV": 0.68, "relaxation_energy_eV": 0.18, "mean_phonon_energy_meV": 26, "huang_rhys_factor": 6.9, "classical_barrier_to_nonradiative_capture_eV": 0.35, "emission_peak_if_radiative_eV": 0.5, "emission_width_at_300_K_eV": 0.24}}, "structure": {"cell": {"a": 5.545}, "sites": [["Ge", "4a", 0, 0, 0], ["Si", "4c", 0.25, 0.25, 0.25]], "relaxed_in": "r²SCAN", "starting_structure": "a calculated one from the Materials Project"}, "ground_state": {"method": "r²SCAN", "program": "our DFT code", "energy_above_hull_meV_per_atom": 13, "magnetic_order": "none"}, "notes_on_the_results": {"notes": ["Charges from +2 to −4 were calculated, in a supercell of 54 atoms whose images lie 11.8 Å apart. There, at one mean-value k-point, away from Γ, VASP relaxed 42 defect structures with PBEsol, and then, with r²SCAN, the best at each charge that the defect held. A relaxation stops, often at its first step in the second functional, once it is predicted to gain under 4 meV more in the first or 8 meV in the second, and that gain is counted. One that runs out of steps may have up to 50 meV left. The size correction (after Kumagai and Oba) uses a static permittivity of 13.0.", "Aligned by the mean electrostatic potential, HSE06's valence-band top lies 0.20 eV below r²SCAN's, and its conduction-band bottom 0.13 eV above r²SCAN's, whose gap is 0.78 eV with the supercell's settings. Unless it is said below, a deep level stays put while those edges move, so its depth changes by that edge's shift.", "With r²SCAN, VASP also relaxed the states that are stable or nearly so in a larger supercell, of 128 atoms whose images lie 15.7 Å apart, and corrected them likewise. That changed their energies by +0.02 eV at 0, +0.07 eV at −1 and +0.07 eV at −2. The results include those changes, while the structures, the relaxation that follows a capture and any other state's energy are the first cell's. Counting from the valence-band top, the first cell alone gave (0/−1) at 0.64 eV.", "At a charge of 0, with two unpaired electrons and 82% of the atoms' spin on one Cr, it has 4 Si at 2.40 to 2.43 Å, where Ge had 4 Si at 2.40 Å. At a charge of −1, with three unpaired electrons and 86% of the atoms' spin on one Cr, it has 4 Si at 2.39 Å, where Ge had 4 Si at 2.40 Å.", "These energies put the crystal 13 meV per atom above its competing phases of other formulas, which is within the functional's error, so it is taken as level with them, which narrows the chemical potentials' range or fixes them.", "At a charge of −1 the defect can capture a hole from the valence-band top, which frees 0.68 eV. The atoms then move, by 3.0 amu^½ Å in mass-weighted distance, and give 0.18 eV to phonons, so the emission peaks at 0.50 eV. By the forces that set off that motion, the phonons' mean energy is 26 meV, and so the Huang–Rhys factor is 6.9. That makes the band 0.16 eV wide at half its height in the cold, and 0.24 eV at 300 K. The two states' parabolas cross 0.35 eV up, which is the classical barrier to capture without light. Any error in HSE06's gap passes into these energies. Stiff modes rule the phonons' mean energy, so the Huang–Rhys factor is a lower bound. This isn't the light of a transition within Cr's own d or f shells, which wasn't calculated. In our tests in GaN, this method's emission peaks were 0.15 to 0.9 eV too low.", "With the Fermi level at the valence-band top, the formation energy is 7.05 eV at a charge of −3 and 9.43 eV at −4. By these runs those charges are never stable, and in a larger cell the defect may not keep them.", "Another form of this crystal is 5 meV per atom lower, so this one may be unstable to a distortion that this supercell can't hold.", "The functionals r²SCAN and HSE06 agree that this defect can turn negative (an acceptor level), and that it is stable at a charge of 0 and −1. A level counts here however deep it is, and needn't dope the crystal. The one level that can be compared is (0/−1): r²SCAN and HSE06 put it 62% and 60% of the way up their gaps, and differ by 2% of the gap. These results aren't independent: the hybrid starts from r²SCAN's structures and spins and tries no other charge, and r²SCAN takes HSE06's band edges. The defect wasn't calculated in DD-RSH-CAM.", "Across a series of dopants on Ge's site in this crystal, r²SCAN, HSE06 and DD-RSH-CAM mostly agree on the trend of the levels that all three give as values. Among 18 dopants, 131 pairs of those levels have the same charges and lie at least 5% of the gap apart in some functional, and all three put 125 of these pairs in the same order. That leaves out any level that one of them doesn't settle, on which they may agree less. On whether a dopant can turn positive, negative, both or neither anywhere in the gap, they agree for 22 of the 24 whose stable charges all three give.", "The remaining notes are on the crystal's structure and ground state.", "At its size, the gap in r²SCAN is typically 20 to 40% too narrow, by our tests, and can be under half the real one."]}, "run_times": {"this_property": ["Our DFT code, r²SCAN single point (2 atoms, 6×6×6 k-mesh): 2 s on 4 vCPUs (AMD EPYC 9R05).", "Our DFT code, HSE06 single point with band energies (2 atoms, 7×7×7 k-mesh, bands at 3 k-points): 6 s on 16 vCPUs (AMD EPYC).", "Our DFT code, r²SCAN single point with band energies (2 atoms, 432 k-points, bands at 4 k-points): 3 s on 4 vCPUs (Intel Xeon 6975P-C).", "Our DFT code, r²SCAN DFPT Γ-point phonons, permittivity and Born charges with their ground state (2 atoms, 7×7×7 k-mesh, 10×10×10 k-mesh for the density and further k-points of its own for the field's response): 12 s on 4 vCPUs (Intel Xeon 6975P-C).", "pydefect, finite-size charge corrections, 46 runs: 1 to 4 s each on 4 vCPUs, summing to 99 s.", "Its runs, timed or not, include those on the perfect crystal, and any on an element, but not those behind its hull of competing phases."]}}